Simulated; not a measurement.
{"reaction": "GaH2(OEt) → GaH + EtOH", "what": "Reductive elimination of H–OEt from ethoxodihydridogallium, in the gas", "ligands": {"OEt": "ethoxo"}, "about": "Each species is calculated as one uncharged molecule in vacuum, in its lowest form found, whatever its form in a real solid, liquid or vapour. Molecules are chosen to fill series, and some have never been made.", "series": ["Reductive elimination of H–OEt from MH2(OEt), in the gas", "Reductive elimination of H–X from GaH2X, in the gas"], "method": {"program": "The DFT code, in Gaussian basis sets, with all electrons and scalar relativity (X2C).", "structures": "Shapes, conformers and spins were searched with the learned potential OrbMol-v2. The lowest few of each spin were then relaxed in PBE0-D3(BJ), which also gave the harmonic vibrations. That used x2c-TZVPPall on C and H, and the energies' basis on other atoms.", "energies": "Single points on those structures, each with a search for lower electronic states, in x2c-TZVPPall (quadruple zeta from K on) with added diffuse functions, and with no counterpoise correction. Open shells are unrestricted, and so is a singlet where that lowers it. Each species has the spin that is lowest in ωB97M-V, which is the main method. ωB97M(2) is a double hybrid.", "CCSD(T)": "On restricted Hartree–Fock orbitals, in x2c-TZVPPall, plus MP2's change on going to x2c-QZVPPall with added diffuse functions. Hf to Hg instead have cc-pwCVTZ-PP and cc-pwCVQZ-PP, with core potentials. The valence is correlated, with any shells just under it, and the rest is frozen. It isn't extrapolated to a complete basis.", "thermal_terms": "An ideal gas at 1 bar, of rigid rotors with PBE0-D3(BJ)'s unscaled harmonic vibrations. The entropy of modes under about 100 cm⁻¹ is damped by Grimme's formula. Only one conformer counts, so entropies and free energies of floppy molecules are rough. All the methods share these terms, and the spin–orbit shift.", "charges_and_bond_orders": "Intrinsic charges and spin populations come from the DFT code's own form of intrinsic atomic orbitals, and bond orders are Wiberg–Mayer indices in similar orbitals.", "spin_orbit_coupling": "Only degenerate radicals' first-order lowering is counted, from their PBE0 orbitals, or for a free atom from the DFT code's built-in PBE atom."}, "check_against_measurements": "This reaction counts as unchecked, as the check had too few cases like it. On 16 measured enthalpies of reductive elimination (of H2, CH4, SiH4 or a halogen, mostly from groups 13 and 14), ωB97M-V is off by a mean of 11 kJ/mol (3.7%), and passes the marks that were set beforehand.", "check_of_the_search": "Of 139 random reactions that were searched again, with 2.5 times the effort and other random starts, 0 of 263 species and 2 of 32 saddles came out over 4 kJ/mol lower. The largest fall in a barrier was 41 kJ/mol (13%). The reaction enthalpies moved by a mean of 0.1 kJ/mol (0.04%). That leaves out 1 whose repeat hadn't ended.", "products_less_reactants": {"enthalpy_at_298_K_kJ_per_mol": {"ωB97M-V": 121.7, "PBE0-D3(BJ)": 127.4, "r²SCAN-D4": 147.7, "ωB97M(2)": 132.9, "CCSD(T)": 125.1}, "agreement": "The 5 values agree on its sign. They span 26 kJ/mol, or 21% of ωB97M-V's.", "its_parts_kJ_per_mol": {"ωB97M-V electronic energy": 118.2, "spin–orbit shift": 0.0, "PBE0-D3(BJ) zero-point energy": 0.2, "heating to 298 K": 3.2}, "PBE0-D3(BJ)_entropy_at_298_K_J_per_mol_K": 133, "ωB97M-V_Gibbs_energy_at_1_bar_kJ_per_mol": {"298 K": 82, "500 K": 54, "700 K": 27}, "D3(BJ)_dispersion's_part_of_PBE0's_value_kJ_per_mol": 5.3}, "barrier": {"path": "One step, in the reactant's spin, in which a hydrogen moves from the centre to the ligand, which leaves. No other mechanism was searched, and one may be faster.", "search": "It's the lowest found in 24 tries with the learned potential OrbMol-v2, refined in PBE0-D3(BJ). It was followed downhill to both sides in PBE0-D3(BJ) too.", "check_against_measurements": "This reaction counts as unchecked, as the check had too few cases like it. A check on 9 measured activation energies (of β-hydride elimination from alkyls of B, Al and Ga, and of the decay of SiH4, Si2H6 and GeH4) missed its marks, as only 5 gave a saddle in PBE0. With ωB97M-V added for such saddles, 9 of the same cases give one, and ωB97M-V is off by a mean of 10 kJ/mol (6.3%), and most on Si2H6, whose saddle lies under its products. Its changes between like molecules are 83% off, and too few are clear for a verdict.", "from_the_separate_reactants_to_the_saddle_without_tunnelling": {"enthalpy_at_298_K_kJ_per_mol": {"ωB97M-V": 234.9, "PBE0-D3(BJ)": 222.8, "r²SCAN-D4": 217.4, "ωB97M(2)": 239.4, "CCSD(T)": 233.6}, "agreement": "The 5 values agree on its sign. They span 22 kJ/mol, or 9% of ωB97M-V's.", "its_parts_kJ_per_mol": {"ωB97M-V electronic energy": 243.1, "spin–orbit shift": 0.0, "PBE0-D3(BJ) zero-point energy": -8.7, "heating to 298 K": 0.4}, "PBE0-D3(BJ)_entropy_at_298_K_J_per_mol_K": 5, "ωB97M-V_Gibbs_energy_at_1_bar_kJ_per_mol": {"298 K": 233, "500 K": 233, "700 K": 233}, "D3(BJ)_dispersion's_part_of_PBE0's_value_kJ_per_mol": -0.3}, "saddle_in_PBE0-D3(BJ)": {"imaginary_wavenumber_cm⁻¹": 1442, "breaking": [{"bond": "Ga–H", "length_Å": 1.638, "order": 0.67}, {"bond": "Ga–O", "length_Å": 1.98, "order": 0.71}], "forming": [{"bond": "O–H", "length_Å": 1.396, "order": 0.27}], "moving_hydrogen's_intrinsic_charge_e": 0.16, "centre's_intrinsic_charge_e": 0.4, "atoms_Å": "Ga 0.000 0.000 0.000; H -0.050 -1.226 0.996; H 0.116 1.589 -0.380; C 1.371 1.305 3.080; C 0.965 2.236 1.962; O 0.984 1.564 0.713; H 1.342 1.823 4.042; H 2.384 0.932 2.921; H 0.697 0.446 3.139; H -0.036 2.643 2.153; H 1.652 3.086 1.902"}}, "rates": {"method": "Transition-state theory for this one path, with no tunnelling or recrossing. It's capped where the step or its reverse would outrun the collisions of hard spheres 5 Å across. It's the forward rate alone, in the high-pressure limit, so a small molecule at a reactor's pressure can be far slower, and a surface far faster. The rates aren't checked against measurements, and an error of 10 kJ/mol changes one 8-fold at 300 °C. The methods share their entropies, whose error can be tenfold too, and isn't in the spread.", "200 °C": {"log10_of_the_rate_per_s": {"ωB97M-V": -12.7, "PBE0-D3(BJ)": -11.4, "r²SCAN-D4": -10.8, "ωB97M(2)": -13.2, "CCSD(T)": -12.6}, "spread_across_methods_in_powers_of_ten": 2.4, "in_ωB97M-V": {"set_by": "the saddle", "ΔH_kJ_per_mol": 234, "log10_of_the_prefactor_of_exp(−ΔH/RT)_per_s": 13.2}}, "300 °C": {"log10_of_the_rate_per_s": {"ωB97M-V": -8.1, "PBE0-D3(BJ)": -7.0, "r²SCAN-D4": -6.6, "ωB97M(2)": -8.6, "CCSD(T)": -8.0}, "spread_across_methods_in_powers_of_ten": 2.0, "in_ωB97M-V": {"set_by": "the saddle", "ΔH_kJ_per_mol": 234, "log10_of_the_prefactor_of_exp(−ΔH/RT)_per_s": 13.2}}, "400 °C": {"log10_of_the_rate_per_s": {"ωB97M-V": -4.9, "PBE0-D3(BJ)": -4.0, "r²SCAN-D4": -3.6, "ωB97M(2)": -5.3, "CCSD(T)": -4.8}, "spread_across_methods_in_powers_of_ten": 1.7, "in_ωB97M-V": {"set_by": "the saddle", "ΔH_kJ_per_mol": 234, "log10_of_the_prefactor_of_exp(−ΔH/RT)_per_s": 13.2}}}, "species": [{"species": "GaH2(OEt)", "name": "ethoxodihydridogallium", "formula": "C2H7GaO", "spin": "singlet", "starts_relaxed": {"by the learned potential": 32, "by DFT, until clearly higher": 2}, "in_PBE0-D3(BJ)": {"bonds_to_the_centre": [{"ligand": "H", "count": 1, "distances_Å": {"Ga–H": 1.55}, "bond_order": 0.91, "relaxed_force_constant_N_per_m": 230, "ligand's_intrinsic_charge_e": -0.17}, {"ligand": "H", "count": 1, "distances_Å": {"Ga–H": 1.539}, "bond_order": 0.94, "relaxed_force_constant_N_per_m": 242, "ligand's_intrinsic_charge_e": -0.15}, {"ligand": "OEt", "count": 1, "distances_Å": {"Ga–O": 1.776}, "bond_order": 0.9, "relaxed_force_constant_N_per_m": 369, "ligand's_intrinsic_charge_e": -0.42}], "angles_degrees": {"H–Ga–H": [130], "H–Ga–O": [114, 116]}, "centre's_charge_e": {"intrinsic": 0.74, "Bader": 1.38}, "dipole_moment_D": 1.1, "highest_filled_level_eV": -7.87, "orbital_gap_eV": 6.62, "zero_point_energy_kJ_per_mol": 219.6, "entropy_at_298_K_J_per_mol_K": 337, "strongest_harmonic_infrared_bands_[cm⁻¹,km/mol]": [[620, 94], [723, 120], [1145, 154], [1994, 117], [2042, 142]], "atoms_Å": "Ga 0.000 0.000 0.000; H -1.206 -0.663 0.714; H 0.627 -0.285 -1.376; C 1.240 0.981 3.239; C 0.402 1.685 2.194; O 0.790 1.318 0.891; H 0.974 1.319 4.243; H 2.300 1.180 3.075; H 1.085 -0.100 3.193; H -0.661 1.471 2.370; H 0.527 2.769 2.284"}}, {"species": "GaH", "name": "gallium monohydride", "formula": "HGa", "spin": "singlet", "spins_tried": ["singlet", "triplet"], "starts_relaxed": {"by the learned potential": 14, "by DFT, until clearly higher": 2}, "in_PBE0-D3(BJ)": {"bonds_to_the_centre": [{"ligand": "H", "count": 1, "distances_Å": {"Ga–H": 1.674}, "bond_order": 0.96, "relaxed_force_constant_N_per_m": 145, "ligand's_intrinsic_charge_e": -0.2}], "centre's_charge_e": {"intrinsic": 0.2, "Bader": 0.51}, "dipole_moment_D": 0.47, "highest_filled_level_eV": -5.97, "orbital_gap_eV": 4.27, "zero_point_energy_kJ_per_mol": 9.4, "entropy_at_298_K_J_per_mol_K": 200, "strongest_harmonic_infrared_bands_[cm⁻¹,km/mol]": [[1572, 852]], "atoms_Å": "Ga 0.000 0.000 0.000; H -1.279 0.527 0.943"}}, {"species": "EtOH", "name": "ethanol", "formula": "C2H6O", "smiles": "CCO", "spin": "singlet"}], "run_times": ["search over shapes, conformers and spins, with the learned potential OrbMol-v2, 3 runs (2 to 11 atoms): 13 to 56 s each on 4 vCPUs (AMD EPYC, Intel Xeon).", "PBE0-D3(BJ) relaxations and vibrations, in the DFT code, 3 runs (2 to 11 atoms): 13 to 125 s each on 4 vCPUs (AMD EPYC).", "single points in four functionals, with PBE0's charges and bond orders, in the DFT code, 4 runs (2 to 11 atoms): 22 to 84 s each on 4 vCPUs (AMD EPYC).", "CCSD(T) in a triple-zeta basis, and MP2 in a quadruple-zeta one, in the DFT code, 2 runs (11 atoms): 30 to 31 s each on 16 vCPUs (AMD EPYC).", "CCSD(T) in a triple-zeta basis, and MP2 in a quadruple-zeta one, in the DFT code (2 atoms): 5 s on 4 vCPUs (AMD EPYC).", "CCSD(T) in a triple-zeta basis, and MP2 in a quadruple-zeta one, in the DFT code (9 atoms): 7 s on 8 vCPUs (AMD EPYC).", "search for the saddle point, with the learned potential OrbMol-v2 (11 atoms): 131 s on 4 vCPUs (AMD EPYC).", "PBE0-D3(BJ) saddle search and vibrations, in the DFT code (11 atoms): 223 s on 4 vCPUs (AMD EPYC)."]}